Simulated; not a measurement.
{"series": "Loss of OMe from MH(OMe) as a radical, in the gas", "what_changes": "the central atom, M", "about": "These values are gathered from the members' own records, and the series may have further members that aren't given here. A pair of members is compared in the methods that have both. The methods disagree on it if two put it in opposite orders, each by more than any stated margin, and it's otherwise too close to tell if one is within that margin. Signs are counted likewise. A percentage is null where the mean size is within the margin. Agreement between methods doesn't show that they're right.", "quantities": [{"quantity": "the reaction's enthalpy at 298 K, in kJ/mol", "methods_and_checks": ["Single points, in Gaussian bases, on PBE0-D3(BJ) structures, with shared vibrational and spin–orbit terms. CCSD(T) is in a triple-zeta basis, with MP2's correction to quadruple zeta. A member may never have been made. The check that follows covers only the members that are marked as within it. On 36 measured main-group bond enthalpies (nearly all to H, halogens or alkyls, and none of them to Ga or In), ωB97M-V is off by a mean of 10 kJ/mol (3.1%), and passes the marks that were set beforehand."], "members": [{"member": "ZnH(OMe)", "ωB97M-V": 356.6, "PBE0-D3(BJ)": 338.8, "r²SCAN-D4": 341.2, "ωB97M(2)": 367.7, "CCSD(T)": 380.2}, {"member": "SeH(OMe)", "ωB97M-V": 204.8, "PBE0-D3(BJ)": 199.8, "r²SCAN-D4": 194.2, "ωB97M(2)": 217.6, "CCSD(T)": 213.8}, {"member": "TeH(OMe)", "note": "TeH has a degenerate ground state, whose spin–orbit lowering (about 22 kJ/mol to first order) is treated only roughly, and may be missed in part or wholly. Every method shares that error.", "ωB97M-V": 191.1, "PBE0-D3(BJ)": 185.4, "r²SCAN-D4": 180.3, "ωB97M(2)": 204.1, "CCSD(T)": 202.8}], "agreement": {"margin": 4.0, "all methods": {"on_each_member's_sign": {"agree": 3, "disagree": 0}, "on_each_pair's_order": {"agree": 3, "disagree": 0}}, "PBE0-D3(BJ) against ωB97M-V": {"on_each_member's_sign": {"agree": 3, "disagree": 0}, "on_each_pair's_order": {"agree": 3, "disagree": 0}, "mean_difference": -9.5, "mean_absolute_difference_as_percent_of_the_mean_size": 3.8, "mean_absolute_difference_in_changes_between_members_as_percent_of_their_mean_size": 7.7}, "r²SCAN-D4 against ωB97M-V": {"on_each_member's_sign": {"agree": 3, "disagree": 0}, "on_each_pair's_order": {"agree": 3, "disagree": 0}, "mean_difference": -12.3, "mean_absolute_difference_as_percent_of_the_mean_size": 4.9, "mean_absolute_difference_in_changes_between_members_as_percent_of_their_mean_size": 2.9}, "ωB97M(2) against ωB97M-V": {"on_each_member's_sign": {"agree": 3, "disagree": 0}, "on_each_pair's_order": {"agree": 3, "disagree": 0}, "mean_difference": 12.3, "mean_absolute_difference_as_percent_of_the_mean_size": 4.9, "mean_absolute_difference_in_changes_between_members_as_percent_of_their_mean_size": 1.1}, "CCSD(T) against ωB97M-V": {"on_each_member's_sign": {"agree": 3, "disagree": 0}, "on_each_pair's_order": {"agree": 3, "disagree": 0}, "mean_difference": 14.8, "mean_absolute_difference_as_percent_of_the_mean_size": 5.9, "mean_absolute_difference_in_changes_between_members_as_percent_of_their_mean_size": 8.8}}}, {"quantity": "the length of the bond that breaks, in Å", "methods_and_checks": ["Relaxed in PBE0-D3(BJ), in the DFT code. On 33 measured gas-phase bond lengths, PBE0-D3(BJ) is off by a mean of 0.009 Å (0.5%), and passes the marks that were set beforehand."], "members": [{"member": "ZnH(OMe)", "PBE0-D3(BJ)": 1.759}, {"member": "SeH(OMe)", "PBE0-D3(BJ)": 1.793}, {"member": "TeH(OMe)", "PBE0-D3(BJ)": 1.957}]}]}